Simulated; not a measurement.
{"formula": "C21H16O", "space_group": "P-1", "property": "effective masses", "method": {"name": "r²SCAN+rVV10 without spin–orbit coupling or phonons, as the bare bands' conductivity masses, averaged over each edge's carriers at 300 K", "program": "The DFT code and BoltzTraP2 26.3.1"}, "notes": ["A carrier's mass is the harmonic mean over directions.", "The distance to the next band is the least at one k-point, among the states within 0.1 eV of the edge.", "Coordinates of k are in the reciprocal axes of the conventional cell.", "The remaining notes are on the crystal's structure and ground state.", "In a crystal of molecules, the gap in r²SCAN+rVV10 was typically 35 to 45% narrower than by G₀W₀ in our tests."], "structure": {"cell": {"a": 5.925, "b": 7.236, "c": 16.762, "alpha": 96.19, "beta": 94.18, "gamma": 96.94}, "sites": [["C", "2i", -0.0083, 0.2424, 0.0405], ["C", "2i", 0.0225, 0.3252, 0.8079], ["C", "2i", 0.0322, 0.8239, 0.3533], ["C", "2i", 0.0558, 0.2074, 0.1819], ["C", "2i", 0.0821, 0.8322, 0.8902], ["C", "2i", 0.1675, 0.2901, 0.677], ["C", "2i", 0.1773, 0.788, 0.223], ["C", "2i", 0.196, 0.3682, 0.7579], ["C", "2i", 0.2066, 0.8619, 0.3037], ["C", "2i", 0.1984, 0.3573, 0.0415], ["C", "2i", 0.2628, 0.3236, 0.1847], ["C", "2i", 0.2757, 0.371, 0.378], ["C", "2i", 0.2844, 0.3145, 0.4548], ["C", "2i", 0.3067, 0.955, 0.8938], ["C", "2i", 0.3284, 0.3954, 0.1146], ["C", "2i", 0.3516, 0.7904, 0.5647], ["C", "2i", 0.3584, 0.7322, 0.6409], ["C", "2i", 0.4026, 0.4903, 0.7891], ["C", "2i", 0.4413, 0.3972, 0.2466], ["C", "2i", 0.4543, 0.3482, 0.3292], ["C", "2i", 0.4698, 0.2324, 0.4835], ["H", "2i", 0.0024, 0.1483, 0.2353], ["H", "2i", 0.0427, 0.386, 0.8703], ["H", "2i", 0.0523, 0.885, 0.4158], ["H", "2i", 0.1173, 0.7907, 0.0154], ["H", "2i", 0.1322, 0.4369, 0.356], ["H", "2i", 0.1474, 0.338, 0.4927], ["H", "2i", 0.2073, 0.8562, 0.5434], ["H", "2i", 0.2541, 0.4159, 0.9883], ["H", "2i", 0.221, 0.7526, 0.6788], ["H", "2i", 0.3035, 0.3195, 0.6386], ["H", "2i", 0.3114, 0.8181, 0.1838], ["H", "2i", 0.2926, 0.0989, 0.9186], ["H", "2i", 0.3653, -0.0405, 0.8337], ["H", "2i", 0.3623, 0.9509, 0.3276], ["H", "2i", 0.4382, 0.9044, 0.9317], ["H", "2i", 0.4776, 0.1872, 0.5431], ["O", "2i", 0.4674, 0.4916, 0.87]], "relaxed_in": "r²SCAN+rVV10", "starting_structure": "a measured one from the Crystallography Open Database"}, "values": {"electron_mass_mₑ": 5.4, "electron_masses_by_direction_mₑ": {"at 27° from [111]": 2.9, "at 13° from [11−1]": 6.1, "at 15° from [1−10]": 22}, "electron_density_of_states_mass_mₑ": 6.8, "effective_density_of_conduction_states_at_300_K_per_cm3": 4.4e+20, "conduction_bottom_at": "zone-boundary point k = (0.5, −0.5, 0.5)", "distance_to_the_next_conduction_band_eV": 0.0, "hole_mass_mₑ": 4.5, "hole_masses_by_direction_mₑ": {"at 21° from [110]": 2.4, "at 22° from [1−1−1]": 7.5, "at 10° from [1−11]": 8.7}, "hole_density_of_states_mass_mₑ": 5.1, "effective_density_of_valence_states_at_300_K_per_cm3": 2.9e+20, "valence_top_at": "near k = (0.08, 0.32, 0.23)", "distance_to_the_next_valence_band_eV": 0.01}, "ground_state": {"method": "r²SCAN+rVV10", "program": "dft", "energy_above_hull_meV_per_atom": 170, "magnetic_order": "none"}, "notes_on_the_results": {"notes": ["The remaining notes are on the crystal's structure and ground state.", "Its volume ends 8% smaller than in the measured structure from which it began. The calculation leaves out thermal and zero-point expansion."], "on_the_method": {"known_error": "We have no test on crystals of molecules or on bands as narrow as its electrons' and holes', whose masses depend strongly on the functional, and whose real carriers often hop as small polarons."}}, "run_times": {"this_property": ["r²SCAN+rVV10 single point with band energies, 6 runs (76 atoms, 16 k-points): from 8 s (bands at 2 k-points) to 2.0 min (bands at 289 k-points) on 16 vCPUs, summing to 6.6 min.", "BoltzTraP2, band interpolation and Boltzmann transport (76 atoms, 5 bands, 419 irreducible k-points): 5 s on 4 vCPUs (AMD EPYC).", "Together these used 1.8 vCPU-hours."]}}